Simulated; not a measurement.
{"formula": "Sc5Pd4Cu", "space_group": "P4/mmm", "property": "optical response and colour of a metal", "method": {"name": "r²SCAN", "program": "dft", "known_error": "In our tests on 21 metals, its reflectance near 633 nm missed the measured one by 4 percentage points in the median, but by 19 to 28 in copper, TiN and AuAl₂, and in an earlier test by 38 in VN."}, "notes": ["The spectrum is that of independent particles, without local fields or spin–orbit coupling. The free electrons' damping isn't calculated, but taken as 0.1 eV. The transitions between bands are smeared by 0.1 eV, and their lifetimes, which would smooth peaks and dips, are left out.", "A reflectance is a flat surface's at normal incidence, and the colour is that of its mirror reflection in daylight. They and ε are means over polarisations. The film is free-standing and has that mean ε, and the sunlight is AM1.5G. The sphere is far smaller than the wavelength, and a value for a range is a mean over photon energy. The dip is the lowest clear local minimum from 390 to 750 nm, and its place is only rough.", "The lowest plasmon is taken as the first energy at which ε₁ rises through zero with an ε₂ under 2, or under 5 if that zero is sharp. The strongest peak of energy loss can lie far higher. Over 8 eV ε₁ often grazes zero, so the plasmon can be many eV wide, and another zero could have counted. Its energy hasn't been tested against measurement."], "structure": {"cell": {"a": 3.296, "c": 16.287}, "sites": [["Sc", "1a", 0, 0, 0], ["Sc", "2g", 0, 0, 0.2013], ["Sc", "2g", 0, 0, 0.4027], ["Pd", "2h", 0.5, 0.5, 0.1004], ["Pd", "2h", 0.5, 0.5, 0.3011], ["Cu", "1d", 0.5, 0.5, 0.5]], "relaxed_in": "r²SCAN", "starting_structure": "a calculated one from the Alexandria database"}, "values": {"unscreened_plasma_energy_of_free_electrons_eV": 5.71, "least_unscreened_plasma_energy_over_polarisations_eV": 4.64, "polarisation_of_plasmon_and_onset": "across c", "lowest_plasmon_eV": 10.95, "interband_onset_eV": null, "reflectance_percent": {"450 nm": 22, "550 nm": 38, "633 nm": 57, "650 nm": 61}, "permittivity_at_633_nm": {"ε1": -4.6, "ε2": 5.3}, "dip_in_reflectance": {"wavelength_nm": 440, "reflectance_percent": 21}, "interband_ε2": {"0.5 eV": 28, "0.75 eV": 15, "1 eV": 19, "1.25 eV": 11, "1.5 eV": 6.9, "2 eV": 4.9, "3 eV": 4.8, "5 eV": 13}, "plasmonic_quality_−ε1/ε2_at_633_nm": 0.86, "colour_CIELAB": {"L*": 70, "a*": 8, "b*": 23, "C*": 25}, "sunlight_absorbed_by_an_opaque_piece_percent": 37, "daylight_through_a_10_nm_film_percent": 58, "width_of_hyperbolic_range_eV": 0.0, "absorption_of_a_small_sphere_in_water_um2_per_um3": {"400 to 700 nm": 31, "700 to 1350 nm": 6.0}, "mean_interband_ε2_from_800_to_2500_nm": 15}, "ground_state": {"method": "r²SCAN", "program": "dft", "energy_above_hull_meV_per_atom": 0, "magnetic_order": "none"}, "notes_on_the_results": {"notes": ["The free electrons' plasma energy is 5.71 eV (6.2 across c and 4.6 along c). The plasmon is given for light polarised across c, where the crystal conducts best. That polarisation's ε₁ first rises through zero at 2.40 eV, but with an ε₂ of 5.1 that is too damped to count as a plasmon. The lowest zero that is sharp, or has little loss, is the plasmon at 10.95 eV.", "Up to 8 eV, the mean ε₂ of the transitions between bands has a local peak of 16 at 4.7 eV. For light polarised across c, the ε₂ of the transitions between bands is already over 1 at 0.3 eV, the lowest energy that is looked at, so no onset is given. A clear window, in which it stays under 1 just above the plasmon, is looked for only where the plasmon lies under 5 eV.", "At 633 nm, depending on the polarisation, it reflects 58% across c and 55% along c, a contrast of 3 points.", "Between 0.5 and 5 eV, a small sphere of it in water absorbs with its most prominent peak at 2.08 eV, where its cross-section for each volume is 42 μm² per μm³ and ε is −2.9 + 4.9i. The sphere's plasmon needs ε₁ near −3.5 and a small ε₂.", "From 2.41 eV to 2.51 eV, ε₁ is negative for one polarisation and positive for another. But to count as hyperbolic it has to be larger in size than ε₂ in both, and no such range is 0.05 eV wide. Within that stretch it comes nearest at 2.48 eV, where ε is 0.35 + 5.2i across c and −0.35 + 5.0i along c."]}, "run_times": {"this_property": ["r²SCAN single point with independent-particle optics (10 atoms, 507 k-points, 176 bands, k·p interpolation between the k-points): 2.5 min on 4 vCPUs (AMD EPYC)."]}}